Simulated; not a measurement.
{"formula": "SrRhSi2", "space_group": "Cmcm", "property": "optical response and colour of a metal", "method": {"name": "r²SCAN", "program": "dft", "known_error": "In our tests on 21 metals, its reflectance near 633 nm missed the measured one by 4 percentage points in the median, but by 19 to 28 in copper, TiN and AuAl₂, and in an earlier test by 38 in VN."}, "notes": ["The spectrum is that of independent particles, without local fields or spin–orbit coupling. The free electrons' damping isn't calculated, but taken as 0.1 eV. The transitions between bands are smeared by 0.1 eV, and their lifetimes, which would smooth peaks and dips, are left out.", "A reflectance is a flat surface's at normal incidence, and the colour is that of its mirror reflection in daylight. They and ε are means over polarisations. The film is free-standing and has that mean ε, and the sunlight is AM1.5G. The sphere is far smaller than the wavelength, and a value for a range is a mean over photon energy.", "The lowest plasmon is taken as the first energy at which ε₁ rises through zero with an ε₂ under 2, or under 5 if that zero is sharp. The strongest peak of energy loss can lie far higher. Over 8 eV ε₁ often grazes zero, so the plasmon can be many eV wide, and another zero could have counted. Its energy hasn't been tested against measurement."], "structure": {"cell": {"a": 3.997, "b": 11.71, "c": 6.829}, "sites": [["Sr", "4c", 0, 0.0548, 0.25], ["Rh", "4c", 0, 0.7846, 0.25], ["Si", "8f", 0, 0.3216, 0.0563]], "relaxed_in": "r²SCAN", "starting_structure": "a guess, made by putting other elements into a known structure and scaling its cell"}, "values": {"unscreened_plasma_energy_of_free_electrons_eV": 4.48, "least_unscreened_plasma_energy_over_polarisations_eV": 3.26, "polarisation_of_plasmon_and_onset": "along a", "lowest_plasmon_eV": 14.91, "interband_onset_eV": null, "reflectance_percent": {"450 nm": 32, "550 nm": 38, "633 nm": 50, "650 nm": 51}, "permittivity_at_633_nm": {"ε1": -3.2, "ε2": 9.1}, "interband_ε2": {"0.5 eV": 41, "0.75 eV": 32, "1 eV": 22, "1.25 eV": 18, "1.5 eV": 15, "2 eV": 8.5, "3 eV": 7.9, "5 eV": 6.3}, "plasmonic_quality_−ε1/ε2_at_633_nm": 0.36, "colour_CIELAB": {"L*": 69, "a*": 8, "b*": 9, "C*": 12}, "sunlight_absorbed_by_an_opaque_piece_percent": 47, "daylight_through_a_10_nm_film_percent": 48, "width_of_hyperbolic_range_eV": 0.0, "absorption_of_a_small_sphere_in_water_um2_per_um3": {"400 to 700 nm": 24, "700 to 1350 nm": 7.6}, "mean_interband_ε2_from_800_to_2500_nm": 25}, "ground_state": {"method": "r²SCAN", "program": "dft", "energy_above_hull_meV_per_atom": 62, "magnetic_order": "none"}, "notes_on_the_results": {"notes": ["The free electrons' plasma energy is 4.48 eV (5.5 along a, 3.3 along b and 4.3 along c). The plasmon is given for light polarised along a, where the crystal conducts best. That polarisation's ε₁ first rises through zero at 2.27 eV, but with an ε₂ of 7.0 that is too damped to count as a plasmon. The lowest zero that is sharp, or has little loss, is the plasmon at 14.91 eV.", "Up to 8 eV, the mean ε₂ of the transitions between bands has local peaks of 41 at 0.5 eV and 7.1 at 7.3 eV. For light polarised along a, the ε₂ of the transitions between bands is already over 1 at 0.3 eV, the lowest energy that is looked at, so no onset is given. A clear window, in which it stays under 1 just above the plasmon, is looked for only where the plasmon lies under 5 eV.", "At 633 nm, by axis, ε is −3.3 + 7.6i along a, −1.5 + 9.0i along b and −4.9 + 11i along c. Depending on the polarisation, it reflects 49% along a, 44% along b and 55% along c, a contrast of 11 points.", "Between 0.5 and 5 eV, a small sphere of it in water absorbs with its most prominent peak at 2.18 eV, where its cross-section for each volume is 28 μm² per μm³ and ε is −0.61 + 6.7i for the polarisation that absorbs most. By 5 eV that cross-section has risen further, to 51. The sphere's plasmon needs ε₁ near −3.5 and a small ε₂.", "From 5.42 eV to 6.75 eV, ε₁ is negative for one polarisation and positive for another, and that is the widest of several such stretches. But to count as hyperbolic it has to be larger in size than ε₂ in both, and no such range is 0.05 eV wide. Within that stretch it comes nearest at 5.64 eV, where ε is 0.74 + 6.3i along a, 2.8 + 6.2i along b and −1.2 + 6.8i along c.", "The remaining notes are on the crystal's structure and ground state.", "Another structure of this formula, one from Alexandria in space group P2_1/m, lies 44 meV per atom below the crystal."]}, "run_times": {"this_property": ["r²SCAN single point with independent-particle optics (8 atoms, 384 k-points, 104 bands, k·p interpolation between the k-points): 93 s on 4 vCPUs (Intel Xeon)."]}}